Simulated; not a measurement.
{"step": "Ti(CH3CH(CH3)O)4(NH)* → Ti(CH3CH(CH3)O)4* + NH*", "face": "TiN(100)", "about": "Part of a network of reactions for the thermal atomic layer deposition of TiN on itself. The slab was cut from the crystal at rev-vdW-DF2's lattice (a = 4.230 Å), and is 6.4 Å thick, with its lowest 50% of atoms held and N and Ti outermost. In rev-vdW-DF2 it had the lowest surface energy of 6 endings with the film's own formula, of 6 low-index faces that aren't polar, each in its smallest cell. In rev-vdW-DF2's tests of this slab with Cl, CO and an adatom, a finer k-mesh than the energies' moved an energy of adsorption by up to 0.03 eV (1.4%), a wider cell (where the site was the same) by 0.010 eV (0.5%), and more held layers by 0.12 eV (6.2%), where the percentages are of those energies' mean size. Its low work function can bring the program's warning of density in the vacuum, but 7.5 Å more vacuum moved the energies of NH₃, NH₂ and Br by under 0.001 eV (0.1% of their binding). Vibrations are taken on a rigid slab, so by the reduced mass the stretch of a bond to one of its N, other than H's, can be a quarter or more too low.", "method": "Plane-wave PAW DFT in our DFT code. rev-vdW-DF2 made the structures and vibrations, from starts that learned potentials proposed, and r²SCAN+rVV10, optB88-vdW and RPBE are single points on those structures. optB88-vdW is close kin to rev-vdW-DF2, so their agreement shows little, and RPBE has no dispersion, so it binds large fragments too weakly. A star marks what is adsorbed. Each fragment is alone in its cell on a clean face, where a film that grows is crowded and rough. Energies are electronic, with no zero-point energy unless they say so. The slab is Ti60N60, with its lowest 60 atoms held, in a cell of 1.34 nm² by 27.5 Å, with a dipole correction. Its k-mesh is 2×2 shifted for structures and 2×2 shifted for energies, which are extrapolated from a Gaussian smearing of 0.2 eV. Each energy had a search for lower electronic states. rev-vdW-DF2's also tested for a magnet, and the other methods have spin only where it found one. Wavenumbers are with the slab held still, so by the reduced mass the stretch of a bond to one of its atoms is too low, by up to about half where that atom is much the lighter. Reactants and products are each at their lowest found, and apart, from runs that aren't among those timed here. For a metal complex that any cycle doses, a whole silane, H2, O2, O3 and N2O, that is only among the forms in which it lands from the gas. Atoms count as bonded within 1.22 times the sum of their covalent radii plus 0.1 Å, and hollows of different stacking aren't told apart.", "search": "The learned potential PET-MAD began 18 scans and 40 guesses with the bonds half made, and refined the lowest, which it also tried at 24 other places. Another learned potential climbed from 32 copies of the lowest tops. DFT tried 3 of the lowest paths, and a lower one may exist. Moves between sites and conformers are taken to be faster than the step. One calculator jumped between all these structures, which is the likely cause of any warning on its trajectory's energy.", "known_errors": ["Against 15 barriers of small molecules on Ru, Rh, Ir and NiAl, derived from measurements (three are those of functionals that match molecular beams, one of them RPBE), the mean absolute error was 0.41 eV (46% of the mean size) in rev-vdW-DF2, 0.50 (55%) in r²SCAN+rVV10, 0.35 (39%) in optB88-vdW and 0.16 (18%) in RPBE. On average rev-vdW-DF2 put the 7 from the gas 0.56 eV (77%) too low, the 5 splittings on the surface 0.29 eV (31%) too low and the 3 recombinations 0.28 eV (22%) too high. In rev-vdW-DF2, 29 differences between them of over 0.2 eV (0.87 on average) were 58% off, and 86% had the right sign. So rev-vdW-DF2 missed our pass mark (0.2 eV and 25%, with differences under 50% off and 85% right in sign). RPBE met it. Trends between faces are barely tested. No measured case had a halogen, a precursor or a large ligand, or was on Mo or a silicide.", "In all 26 whole reactions that were checked against tabulated enthalpies (of metal halides, carbonyls and RuO₄), all four methods put the way from the gaseous precursor to the film too far uphill, by a mean 1.6 to 1.9 eV a molecule (47% to 57% of the mean size). Their spread doesn't show this error, and how it's shared among the steps is unknown.", "A random 162 steps were searched again on PET-MAD alone, about three times as hard and from another seed. In rev-vdW-DF2 its top was over 0.1 eV lower (about 14% of a typical barrier) in 24, and that much higher in 11. Only 10 of the lower ones were converged saddles that lead to the products, and those were at most 0.5 eV lower.", "As a test of the program alone, VASP made r²SCAN+rVV10 single points on the same structures for 1099 steps of smaller fragments without spin. Its barriers differed from our DFT code's by a mean 0.004 eV (0.6% of their mean size), and by at most 0.03."], "outcome": "The top is a saddle that was converged on DFT's forces, with a negative curvature along its mode. DFT relaxations from its two sides gave the structures before and after it. Those could stop at 0.05 eV/Å, so either may be a shelf and no true minimum.", "top_above_the_reactants_eV": {"rev-vdW-DF2": 1.66, "r²SCAN+rVV10": 1.79, "optB88-vdW": 1.67, "RPBE": 1.66, "range": "0.13 eV, 8% of their mean size (0.13 eV without RPBE)"}, "reaction_energy_eV": {"rev-vdW-DF2": 0.63, "r²SCAN+rVV10": 0.67, "optB88-vdW": 0.56, "RPBE": 0.64, "range": "0.11 eV, 18% of their mean size (0.11 eV without RPBE)", "signs": "agree"}, "rates": {"about": "By transition-state theory, at kT/h over the highest in free energy of the top and the two sides, with no tunnelling, diffusion or count of equivalent paths. Where two fragments meet, a constant is per site, and is to be multiplied by both coverages. The adsorbate's atoms vibrate harmonically on a rigid slab, with imaginary modes and those under 50 cm⁻¹ raised to that, which understates the entropy of what is loosely bound.", "°C": [200, 300, 400], "forward": {"rev-vdW-DF2_zero_point_change_to_the_top_eV": 0.01, "rev-vdW-DF2_prefactor_over_the_top_at_300_°C_per_s": "2.9e+12", "log10_rate_constant_per_s": {"rev-vdW-DF2": [-5.4, -2.3, -0.1], "r²SCAN+rVV10": [-6.7, -3.4, -1.0], "optB88-vdW": [-5.4, -2.3, -0.1], "RPBE": [-5.4, -2.2, -0.1], "range": [1.3, 1.2, 0.9], "range_without_RPBE": [1.3, 1.1, 0.9]}}, "backward": {"rev-vdW-DF2_zero_point_change_to_the_top_eV": 0.02, "rev-vdW-DF2_prefactor_over_the_top_at_300_°C_per_s": "5.4e+12", "log10_rate_constant_per_s": {"rev-vdW-DF2": [1.5, 3.5, 4.9], "r²SCAN+rVV10": [0.6, 2.7, 4.2], "optB88-vdW": [0.8, 2.8, 4.3], "RPBE": [1.6, 3.6, 4.9], "range": [1.0, 0.9, 0.7], "range_without_RPBE": [0.9, 0.8, 0.7]}}}, "in_rev-vdW-DF2": {"apart": {"Ti(CH3CH(CH3)O)4(NH)*": "Ti to 1 N and 4 Ti; O to 1 Ti (×3); N to 1 Ti", "Ti(CH3CH(CH3)O)4*": "Ti to 1 N and 4 Ti; O to 1 Ti (×4)", "NH*": "N to 1 Ti"}, "along_the_path": {"before": {"eV_against_the_top_on_the_structures_mesh": -1.68, "parting_Ti1–N46_Å": 1.91, "bonded": "Ti to 1 N and 4 Ti; O to 1 Ti (×3); N to 1 Ti"}, "top": {"eV_against_the_top_on_the_structures_mesh": 0.0, "parting_Ti1–N46_Å": 3.2, "bonded": "Ti to 1 N and 4 Ti; O to 1 Ti (×3); N to 2 Ti"}, "after": {"eV_against_the_top_on_the_structures_mesh": -0.03, "parting_Ti1–N46_Å": 3.52, "bonded": "Ti to 1 N and 4 Ti; O to 1 Ti (×3); N to 2 Ti"}}, "at_the_top": {"bonds_to_the_slab_Å": {"Ti1–N(s)": [2.05], "Ti1–Ti(s)": [3.01, 3.02, 3.1, 3.1], "O12–Ti(s)": [2.07], "O23–Ti(s)": [2.06], "O34–Ti(s)": [2.11], "N46–Ti(s)": [1.94, 2.33]}, "own_bonds_Å": {"C2–C6": 1.53, "C6–C8": 1.53, "Ti1–O12": 2.0, "C6–O12": 1.43, "C13–C17": 1.53, "C17–C19": 1.53, "Ti1–O23": 2.03, "C17–O23": 1.43, "C24–C28": 1.52, "C28–C30": 1.53, "Ti1–O34": 1.94, "C28–O34": 1.44, "C35–C39": 1.53, "C39–C41": 1.53, "Ti1–O45": 1.85, "C39–O45": 1.41}, "bader_charge_e": -1.42, "bader_charges_e": {"Ti1": 2.04, "C2": 0.02, "C6": 0.52, "C8": -0.03, "O12": -1.15, "C13": 0.02, "C17": 0.53, "C19": -0.0, "O23": -1.17, "C24": 0.03, "C28": 0.51, "C30": -0.01, "O34": -1.13, "C35": 0.02, "C39": 0.56, "C41": 0.02, "O45": -1.12, "N46": -1.22}, "work_function_eV": {"clean": 3.18, "with_it": 2.88}, "d_band_centre_of_the_bonded_atoms_when_clean_eV": 0.79, "largest_move_of_a_slab_atom_Å": 0.28, "wavenumbers_cm-1": "77i 37 48 49 58 67 69 77 90 95 105 116 128 136 146 151 163 176 182 194 203 217 235 239 247 249 258 270 281 285 299 305 321 322 340 362 385 393 407 415 425 430 437 441 452 519 537 542 547 581 644 711 815 817 820 836 889 891 898 898 899 901 908 910 923 928 936 988 1088 1093 1097 1102 1105 1108 1112 1127 1144 1145 1149 1152 1301 1308 1311 1313 1315 1315 1319 1320 1324 1327 1329 1335 1337 1340 1346 1358 1414 1417 1421 1423 1427 1429 1431 1433 1435 1436 1439 1440 1454 1467 1470 1479 2817 2857 2898 2900 2913 2917 2918 2929 2929 2936 2943 2945 2965 2972 2982 2983 2985 2990 2994 2996 3005 3008 3008 3010 3011 3018 3021 3026 3253", "structure_Å": "Ti1 0.00 0.00 2.17; C2 2.65 2.98 3.31; H3 2.80 3.70 4.12; H4 3.11 3.40 2.40; H5 3.17 2.05 3.57; C6 1.15 2.74 3.09; H7 0.74 2.30 4.01; C8 0.38 4.03 2.82; H9 0.94 4.67 2.11; H10 -0.63 3.78 2.46; H11 0.29 4.62 3.74; O12 0.94 1.76 2.06; C13 -3.07 -2.50 3.29; H14 -3.39 -3.03 4.20; H15 -3.43 -1.46 3.33; H16 -3.54 -3.01 2.43; C17 -1.55 -2.52 3.16; H18 -1.11 -2.08 4.07; C19 -1.00 -3.95 3.01; H20 -1.09 -4.49 3.96; H21 -1.57 -4.51 2.25; H22 0.06 -3.92 2.72; O23 -1.14 -1.68 2.08; C24 2.60 -2.58 3.68; H25 1.60 -2.90 4.01; H26 3.30 -2.70 4.52; H27 2.93 -3.24 2.86; C28 2.57 -1.13 3.21; H29 2.16 -0.50 4.02; C30 3.96 -0.62 2.85; H31 3.91 0.36 2.37; H32 4.48 -1.34 2.19; H33 4.58 -0.52 3.76; O34 1.66 -1.01 2.10; C35 -0.98 -0.46 6.22; H36 -0.06 -1.05 6.28; H37 -1.20 -0.06 7.22; H38 -1.81 -1.13 5.93; C39 -0.84 0.68 5.21; H40 -0.07 1.37 5.62; C41 -2.14 1.45 5.04; H42 -2.46 1.89 5.99; H43 -2.01 2.25 4.29; H44 -2.93 0.78 4.67; O45 -0.38 0.19 3.97; N46 -2.23 2.24 1.68; H47 -3.10 2.04 2.20; Ti(s) -1.24 -1.87 0.03; Ti(s) 1.74 -1.17 0.00; Ti(s) -2.01 1.13 0.11; Ti(s) 1.02 1.84 -0.01; N(s) -0.13 0.00 0.12; Ti(s) -2.62 3.85 0.04"}}, "notes": ["Whatever has over nine atoms other than H is in a wider cell than the rest. Each energy is taken against its own cell's clean slab."], "run_times": ["a search for a fragment's poses with the learned potential PET-MAD (167 atoms): 3,079 s on 16 vCPUs (Intel Xeon).", "a search for a step's saddles with the learned potential PET-MAD (167 atoms): 5,705 s on 16 vCPUs (Intel Xeon).", "rev-vdW-DF2 search for a saddle and its ends in our DFT code, with the learned potential PET-MAD choosing the steps, 2 runs (167 atoms): 2,863 to 11,165 s each on 16 vCPUs (Intel Xeon).", "rev-vdW-DF2 relaxation of a slab in our DFT code (120 atoms): 53 s on 16 vCPUs (AMD EPYC).", "rev-vdW-DF2 single point on a slab in our DFT code, with a search for lower electronic states, 3 runs (120 to 167 atoms): 42 to 694 s each on 16 vCPUs (AMD EPYC).", "r²SCAN+rVV10 single point on a slab in our DFT code, with a search for lower electronic states, 2 runs (120 to 167 atoms): 314 to 413 s each on 16 vCPUs (Intel Xeon).", "optB88-vdW single point on a slab in our DFT code, with a search for lower electronic states, 2 runs (120 to 167 atoms): 58 to 79 s each on 16 vCPUs (AMD EPYC).", "RPBE single point on a slab in our DFT code, with a search for lower electronic states, 2 runs (120 to 167 atoms): 42 to 90 s each on 16 vCPUs (AMD EPYC, Intel Xeon).", "searches for saddles and their ends with a learned potential, and not DFT (167 atoms): 33 s on one shared H100.", "rev-vdW-DF2 force constants of an adsorbate by finite differences in our DFT code, 8 runs (167 atoms): 1,220 to 3,640 s each on 16 vCPUs (AMD EPYC, Intel Xeon)."]}